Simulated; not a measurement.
{"formula": "V2O3F3", "space_group": "Cm", "property": "band gap and magnetic moments under pressure", "method": {"name": "r²SCAN+U+rVV10 (U = 1 eV on V), from cells of slightly less and more volume with the shape and atoms relaxed, at 0 K", "program": "dft", "known_error": "In our tests of r²SCAN on nine mostly stiff crystals without moments, the gap's dE/d ln V was on average 1.0 eV from the measured one and its dE/dP 7 meV per GPa, though a soft crystal's error per GPa can be many times that, and those tests say nothing of a magnet's slopes."}, "notes": ["Its molecules, chains or layers are only weakly bound to one another, so the modulus, and any slope per GPa, is rough.", "The remaining notes are on the crystal's structure and ground state.", "r²SCAN+U+rVV10 can choose the wrong magnetic order, or give one to a crystal that really has none.", "A U can give moments to a compound with one d electron that really has none, as it does the metal SrVO₃, and VO₂, whose ions really pair."], "caution": "The crystal's structure or ground state is in some doubt; see the notes after the results.", "values": {"gap_slope_with_pressure_meV_per_GPa": -29.7, "gap_slope_with_log_volume_eV": 1.12, "least_direct_gap_slope_with_log_volume_eV": 1.14, "log_moment_slope_with_log_volume": 0.1, "hydrostatic_bulk_modulus_GPa": 37.6}, "structure": {"cell": {"a": 4.739, "b": 8.485, "c": 4.72, "beta": 103.83}, "sites": [["V", "2a", 0, 0, 0], ["V", "2a", 0.4847, 0, 0.4322], ["O", "2a", 0.6998, 0, 0.2054], ["O", "4b", 0.1881, 0.1451, 0.1917], ["F", "2a", 0.1958, 0, 0.696], ["F", "4b", 0.2049, 0.3582, 0.7127]], "relaxed_in": "r²SCAN+U+rVV10 (U = 1 eV on V)", "starting_structure": "a calculated one from the Alexandria database"}, "ground_state": {"method": "r²SCAN+U+rVV10", "program": "dft", "energy_above_hull_meV_per_atom": 77, "band_gap_eV": 1.14, "magnetic_order": "antiferromagnetic", "kind_of_order_is_decided_in_this_method": false}, "notes_on_the_results": {"notes": ["With 2% less and more volume (steps of 0.02 in ln V), and the shape and atoms relaxed, in the same magnetic order, the pressure changes by +0.85 and −0.66 GPa, which is a bulk modulus of 37.6 GPa. Each 1% of volume changes a by 0.08%, b by 0.84% and c by 0.08%, and the angles too.", "The r²SCAN+U+rVV10 gap changes by −24 meV when squeezed and by +21 meV when stretched, so dE/d ln V is 1.12 eV and dE/dP is −29.7 meV per GPa.", "The least direct gap changes by −24 meV when squeezed and by +22 meV when stretched, so its dE/d ln V is 1.14 eV and its dE/dP is −30.4 meV per GPa.", "The integral of the spin density's size, which is 0.17 μB per atom, changes by −0.20% when squeezed and by +0.19% when stretched, so d ln m/d ln V is 0.10.", "The remaining notes are on the crystal's structure and ground state.", "The crystal's relaxation began in space group P1 with 8 atoms in the primitive cell, and ended within 0.03 Å of the higher symmetry of space group Cm.", "Another structure of this formula, one from the Materials Project in space group P1, lies 65 meV per atom below the crystal.", "The magnetic order is undecided, since the lowest states are too close to rank with confidence."]}, "run_times": {"this_property": ["r²SCAN+U+rVV10 relaxation in a fixed cell, 7 runs (16 atoms, 216 k-points, spin-polarised): from 34 s (3 steps) to 1.7 min (7 steps) on 16 vCPUs, summing to 6.2 min.", "r²SCAN+U+rVV10 single point with band energies, 3 runs (16 atoms, 216 k-points, bands at 76 k-points, spin-polarised): 27 to 40 s each on 16 vCPUs (Intel Xeon), summing to 1.7 min.", "Together these used 2.1 vCPU-hours."]}}